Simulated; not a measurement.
{"formula": "Y6In5Al", "space_group": "Cmmm", "property": "relaxed structure and formation energy", "method": {"name": "r²SCAN", "program": "dft", "known_error": "On alloys and other crystals with few anions or none in our tests, it missed measured formation enthalpies by 0.05 eV per atom and volumes by 1.5% on average. Its competing phases and elements may have used any of our builds. Put on one zero, their energies agreed within 0.13 meV per atom in nine of ten, but about one magnetic run in fifty ended in another state."}, "notes": ["A learned potential took the relaxation's first steps, and DFT finished it. No distortion of lower symmetry was looked for, except any that an order of spins or orbitals brings, so the crystal may be unstable against one.", "The hull is built from a list of measured and predicted phases of these elements, in the same method. Most of those were relaxed by a learned potential and then loosely by DFT, which in a few left the potential's cell as it was.", "In our tests the cohesive energies of 22 transition metals missed by 0.4 eV per atom on average, and a compound carries its elements' errors in proportion.", "The states at the Fermi level are averaged over about 0.1 eV.", "A label such as Y1 counts that element's sites, in the structure's order.", "The formation energy is relative to hcp Y (ferromagnetic in r²SCAN, unlike the real metal; the moments lower that metal by about 40 meV per Y atom), tetragonal In and fcc Al.", "Our list of phases has no other structure of this formula, so none was compared."], "structure": {"cell": {"a": 5.278, "b": 15.831, "c": 7.459}, "sites": [["Y", "4k", 0, 0, 0.2545], ["Y", "8n", 0, 0.3358, 0.2522], ["In", "2b", 0.5, 0, 0], ["In", "4i", 0, 0.1678, 0], ["In", "4j", 0, 0.1679, 0.5], ["Al", "2c", 0.5, 0, 0.5]], "relaxed_in": "r²SCAN", "before_relaxation": {"source": "a calculated one from the Alexandria database", "space_group": "Cmmm", "cell": {"a": 5.294, "b": 15.886, "c": 7.468}, "sites": [["Y", "4k", 0, 0, 0.2552], ["Y", "8n", 0, 0.336, 0.2524], ["In", "2b", 0.5, 0, 0], ["In", "4i", 0, 0.1678, 0], ["In", "4j", 0, 0.1679, 0.5], ["Al", "2c", 0.5, 0, 0.5]]}}, "values": {"formation_energy_eV_per_atom": -0.569, "energy_above_hull_meV_per_atom": 41, "cohesive_energy_eV_per_atom": 3.93, "band_gap_eV": 0.0, "states_at_fermi_level_per_eV_per_atom": 0.46, "unenhanced_sommerfeld_coefficient_mJ_per_K2_per_mol_of_atoms": 1.08, "density_g_per_cm3": 6.05, "volume_Å3_per_atom": 25.97, "magnetic_order": "none", "dimensions_of_bonding": 3, "is_polar": false, "nearest_neighbours_Å": {"Y–Al": 3.19, "Y–In": 3.21}, "neighbours": {"Y1": "2 Al at 3.21 Å, 6 In (2 at 3.23, 2 at 3.25 and 2 at 3.27 Å) and 6 Y (1 at 3.66, 4 at 3.70 and 1 at 3.80 Å)", "Y2": "1 Al at 3.19 Å, 7 In at 3.21 to 3.26 Å and 6 Y (3 at 3.70, 1 at 3.76 and 2 at 3.79 Å)", "In1": "8 Y (4 at 3.21 and 4 at 3.25 Å)", "In2": "8 Y (4 at 3.24, 2 at 3.26 and 2 at 3.27 Å) and 6 In (2 at 3.71, 2 at 3.73 and 2 at 3.74 Å)", "In3": "8 Y (4 at 3.22, 2 at 3.23 and 2 at 3.24 Å), 4 In (2 at 3.71 and 2 at 3.73 Å) and 2 Al at 3.74 Å", "Al": "8 Y (4 at 3.19 and 4 at 3.21 Å) [cube]"}, "shortest_distances_of_other_pairs_Å": {"In–Al": 3.73}, "lowest_mixture_of_other_formulas": [{"formula": "YIn", "space_group": "Cmcm", "share_of_atoms": 0.667, "formation_energy_eV_per_atom": -0.621, "structure_is_by_analogy": true}, {"formula": "Y3In2", "space_group": "I4/mcm", "share_of_atoms": 0.208, "formation_energy_eV_per_atom": -0.592, "structure_is_by_analogy": true}, {"formula": "YAl2", "space_group": "Fd-3m", "share_of_atoms": 0.125, "formation_energy_eV_per_atom": -0.581, "structure_is_from": "the Materials Project"}], "energy_above_that_mixture_meV_per_atom": 41}, "notes_on_the_results": {"notes": ["The YIn in the mixture lies 17 meV per atom below a measured form, which is in space group Pm-3m (COD 1539397).", "The relaxed crystal is itself among the listed phases, one from Alexandria.", "No lower state came from starting with parallel or opposed spins."]}, "run_times": {"relaxation_and_ground_state": ["The learned potential PET-MAD, first guess at the structure, which DFT may not use (12 atoms): 12 s on 4 vCPUs (Intel Xeon).", "r²SCAN single point, 8 runs (12 atoms): from 12 s (120 k-points, light settings) to 46 s (120 k-points, spin-polarised, light settings) on 4 vCPUs (AMD EPYC), summing to 3.6 min.", "r²SCAN single point, 4 runs: from 10 s (12 atoms, 320 k-points) to 16 s (12 atoms, 120 k-points, spin-polarised, light settings) on 16 vCPUs (AMD EPYC), summing to 51 s.", "r²SCAN relaxation (12 atoms, 144 k-points, 4 steps): 10 s on 16 vCPUs (AMD EPYC).", "r²SCAN single point with band energies (12 atoms, 144 k-points, bands at 134 k-points): 13 s on 16 vCPUs (AMD EPYC).", "Together these used 35 vCPU-minutes."]}}